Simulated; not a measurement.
{"formula": "SrAu3Sn", "space_group": "I4mm", "property": "optical response and colour of a metal", "method": {"name": "r²SCAN", "program": "dft", "known_error": "In our tests on 21 metals, its reflectance near 633 nm missed the measured one by 4 percentage points in the median, but by 19 to 28 in copper, TiN and AuAl₂, and in an earlier test by 38 in VN."}, "notes": ["The spectrum is that of independent particles, without local fields or spin–orbit coupling. The free electrons' damping isn't calculated, but taken as 0.1 eV. The transitions between bands are smeared by 0.1 eV, and their lifetimes, which would smooth peaks and dips, are left out.", "A reflectance is a flat surface's at normal incidence, and the colour is that of its mirror reflection in daylight. They and ε are means over polarisations. The film is free-standing and has that mean ε, and the sunlight is AM1.5G. The sphere is far smaller than the wavelength, and a value for a range is a mean over photon energy. The dip is the lowest clear local minimum from 390 to 750 nm, and its place is only rough.", "r²SCAN puts the filled d bands of Au too high, so any transitions from them begin too low, in a true metal by some tenths of an eV.", "The lowest plasmon is taken as the first energy at which ε₁ rises through zero with an ε₂ under 2, or under 5 if that zero is sharp. The strongest peak of energy loss can lie far higher. Over 8 eV ε₁ often grazes zero, so the plasmon can be many eV wide, and another zero could have counted. Its energy hasn't been tested against measurement."], "structure": {"cell": {"a": 5, "c": 9.781}, "sites": [["Sr", "2a", 0, 0, 0], ["Au", "2a", 0, 0, 0.3662], ["Au", "4b", 0, 0.5, 0.243], ["Sn", "2a", 0, 0, 0.6361]], "relaxed_in": "r²SCAN", "starting_structure": "a calculated one from the Alexandria database"}, "values": {"unscreened_plasma_energy_of_free_electrons_eV": 4.14, "least_unscreened_plasma_energy_over_polarisations_eV": 3.7, "polarisation_of_plasmon_and_onset": "across c", "lowest_plasmon_eV": 8.4, "interband_onset_eV": null, "reflectance_percent": {"450 nm": 55, "550 nm": 70, "633 nm": 67, "650 nm": 67}, "permittivity_at_633_nm": {"ε1": -11, "ε2": 21}, "dip_in_reflectance": {"wavelength_nm": 600, "reflectance_percent": 66}, "interband_ε2": {"0.5 eV": 42, "0.75 eV": 36, "1 eV": 32, "1.25 eV": 28, "1.5 eV": 41, "2 eV": 20, "3 eV": 7.5, "5 eV": 5.4}, "plasmonic_quality_−ε1/ε2_at_633_nm": 0.55, "colour_CIELAB": {"L*": 86, "a*": -7, "b*": 9, "C*": 11}, "sunlight_absorbed_by_an_opaque_piece_percent": 36, "daylight_through_a_10_nm_film_percent": 24, "width_of_hyperbolic_range_eV": 0.0, "absorption_of_a_small_sphere_in_water_um2_per_um3": {"400 to 700 nm": 22, "700 to 1350 nm": 4.0}, "mean_interband_ε2_from_800_to_2500_nm": 35}, "ground_state": {"method": "r²SCAN", "program": "dft", "energy_above_hull_meV_per_atom": 36, "magnetic_order": "none"}, "notes_on_the_results": {"notes": ["The free electrons' plasma energy is 4.14 eV (4.3 across c and 3.7 along c). The plasmon is given for light polarised across c, where the crystal conducts best. That polarisation's ε₁ first rises through zero at 1.13 eV, but with an ε₂ of 28 that is too damped to count as a plasmon. The lowest zero that is sharp, or has little loss, is the plasmon at 8.40 eV.", "Up to 8 eV, the mean ε₂ of the transitions between bands has local peaks of 42 at 0.6 eV, 44 at 1.6 eV and 5.5 at 4.8 eV. For light polarised across c, the ε₂ of the transitions between bands is already over 1 at 0.3 eV, the lowest energy that is looked at, so no onset is given. A clear window, in which it stays under 1 just above the plasmon, is looked for only where the plasmon lies under 5 eV.", "The absorption of a small sphere of it in water has no strong, clear peak between 0.5 and 5 eV, but rises to 80 μm² per μm³ by 5 eV. The sphere's plasmon needs ε₁ near −3.5 and a small ε₂.", "From 3.68 eV to 5.87 eV, ε₁ is negative for one polarisation and positive for another, and that is the widest of several such stretches. But to count as hyperbolic it has to be larger in size than ε₂ in both, and no such range is 0.05 eV wide. Within that stretch it comes nearest at 3.96 eV, where ε is −2.6 + 5.4i across c and 1.7 + 3.2i along c."]}, "run_times": {"this_property": ["r²SCAN single point with independent-particle optics (5 atoms, 600 k-points, 82 bands, k·p interpolation between the k-points): 85 s on 4 vCPUs (Intel Xeon)."]}}